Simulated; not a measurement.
{"formula": "Sr2PdPt2", "space_group": "C2/c", "property": "orbital make-up of the electronic states", "method": {"name": "r²SCAN, with Löwdin's projections of the states", "program": "our DFT code", "known_error": "In our tests on 61 crystals, our DFT code and VASP agreed within 0.05 eV on a centre and 1 point on a share nine times in ten, but another choice of orbitals often changes a share by 10 to 60% of itself, and typically moves a centre by 0.1 eV, or by 0.3 for an early metal's d and 0.7 for a metal's p."}, "notes": ["Our DFT code projects the states on free atoms' orbitals, made orthogonal by Löwdin's method, and our own script averages over energy, so counts and shares are approximate.", "A shell's centre is the mean energy of the middle 80% of its filled states, over all its element's atoms, and its marks are the means around their 10% and 90% points. Its count includes its share of the bonds, so a formally empty shell has one too.", "Energies are from the Fermi level, and states are counted down to −12 eV. A shell may have gaps between its marks, so its centre is a mean and needn't be a level. Weight in a distant band can pull a mark far out, and the centre too.", "Densities of states are of both spins, and are converged to about 5%, except beside narrow peaks and in dips. Those at the Fermi level are averaged over about 0.1 eV, so beside a steep edge they take in its tail.", "The rest of the states lies in shells that aren't named, such as most elements' outer s, or in no orbital, as between the atoms. Most metals' empty p shells aren't projected on, so their neighbours' counts and shares take in part of that weight.", "The empty d shell of Sr is projected on for the shares, and not for the counts.", "The d shell of Sr is wide enough to take in part of the neighbours' states, so its weight at the Fermi level can be too high.", "These states are calculated without spin–orbit coupling, which would split Pt 5d."], "values": {"filled_shells": {"Pd 4d": {"electrons_per_atom": 9.5, "centre_eV": -2.44, "lower_mark_eV": -4.0, "upper_mark_eV": -0.9}, "Pt 5d": {"electrons_per_atom": 9.4, "centre_eV": -2.72, "lower_mark_eV": -4.1, "upper_mark_eV": -1.1}}, "states_at_the_fermi_level_per_eV_per_atom": 0.34, "mean_states_per_eV_per_atom_in_ranges_from_the_fermi_level": {"−1.5 to 0 eV": 0.87, "−0.3 to 0 eV": 0.38, "0 to 0.3 eV": 0.32, "0 to 1.5 eV": 0.39}, "shares_at_the_fermi_level_percent": {"Sr 4d": 30, "Pt 5d": 28, "Pd 4d": 15, "the rest": 27}, "states_at_the_fermi_level_per_eV_per_atom_of_its_element": {"Sr 4d": 0.26, "Pd 4d": 0.25, "Pt 5d": 0.24}}, "structure": {"cell": {"a": 9.616, "b": 5.745, "c": 8.606, "beta": 103.23}, "sites": [["Sr", "8f", 0.1516, 0.1361, 0.1546], ["Pd", "4e", 0, 0.6398, 0.25], ["Pt", "8f", 0.1298, 0.368, 0.5046]], "relaxed_in": "r²SCAN", "starting_structure": "a calculated one from the Alexandria database"}, "ground_state": {"method": "r²SCAN", "program": "our DFT code", "energy_above_hull_meV_per_atom": 56, "magnetic_order": "none"}, "notes_on_the_results": {"notes": ["Within 1.5 eV of the Fermi level the density of states, per eV and atom and averaged over about 0.1 eV, is highest (1.60) at the lower end of that range. Within 1.5 eV of the Fermi level it is lowest (0.31) at +0.30 eV.", "The remaining notes are on the crystal's structure and ground state.", "Another structure of this formula, one from Alexandria in space group Immm, lies 41 meV per atom below the crystal."]}, "run_times": {"this_property": ["Our DFT code, r²SCAN single point with density of states, 2 runs (10 atoms, 245 k-points, 1,568-point k-mesh for the density of states): 41 to 60 s each on 16 vCPUs.", "Of these, the runs added for the analysis of the shells (methods run: r²SCAN) used 16 vCPU-minutes.", "Of these, the runs added for the analysis of the Fermi level (methods run: r²SCAN) used 11 vCPU-minutes.", "A calculation may also rest on runs that weren't added for it."]}}